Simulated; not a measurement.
{"series": "β-Hydride elimination from NMe2 in MCl2(NMe2), in the gas", "what_changes": "the central atom, M", "about": "These values are gathered from the members' own records, and the series may have further members that aren't given here. A pair of members is compared in the methods that have both. The methods disagree on it if two put it in opposite orders, each by more than any stated margin, and it's otherwise too close to tell if one is within that margin. Signs are counted likewise. A percentage is null where the mean size is within the margin. Agreement between methods doesn't show that they're right.", "quantities": [{"quantity": "the reaction's enthalpy at 298 K, in kJ/mol", "methods_and_checks": ["Single points, in Gaussian bases, on PBE0-D3(BJ) structures, with shared vibrational and spin–orbit terms. CCSD(T) is in a triple-zeta basis, with MP2's correction to quadruple zeta. A member may never have been made. The check that follows covers only the members that are marked as within it. On 16 measured enthalpies of reductive elimination (of H2, CH4, SiH4 or a halogen, mostly from groups 13 and 14), ωB97M-V is off by a mean of 11 kJ/mol (3.7%), and passes the marks that were set beforehand."], "members": [{"member": "BCl2(NMe2)", "ωB97M-V": 230.9, "PBE0-D3(BJ)": 241.9, "r²SCAN-D4": 233.2, "ωB97M(2)": 232.1, "CCSD(T)": 226.3}, {"member": "AlCl2(NMe2)", "ωB97M-V": 183.6, "PBE0-D3(BJ)": 193.1, "r²SCAN-D4": 189.3, "ωB97M(2)": 184.4, "CCSD(T)": 182.0}, {"member": "GaCl2(NMe2)", "ωB97M-V": 128.2, "PBE0-D3(BJ)": 139.6, "r²SCAN-D4": 133.6, "ωB97M(2)": 134.4, "CCSD(T)": 133.0}, {"member": "InCl2(NMe2)", "ωB97M-V": 90.6, "PBE0-D3(BJ)": 101.5, "r²SCAN-D4": 95.9, "ωB97M(2)": 97.4, "CCSD(T)": 94.4}], "agreement": {"margin": 4.0, "all methods": {"on_each_member's_sign": {"agree": 4, "disagree": 0}, "on_each_pair's_order": {"agree": 6, "disagree": 0}}, "PBE0-D3(BJ) against ωB97M-V": {"on_each_member's_sign": {"agree": 4, "disagree": 0}, "on_each_pair's_order": {"agree": 6, "disagree": 0}, "mean_difference": 10.7, "mean_absolute_difference_as_percent_of_the_mean_size": 6.8, "mean_absolute_difference_in_changes_between_members_as_percent_of_their_mean_size": 1.2}, "r²SCAN-D4 against ωB97M-V": {"on_each_member's_sign": {"agree": 4, "disagree": 0}, "on_each_pair's_order": {"agree": 6, "disagree": 0}, "mean_difference": 4.68, "mean_absolute_difference_as_percent_of_the_mean_size": 3.0, "mean_absolute_difference_in_changes_between_members_as_percent_of_their_mean_size": 2.2}, "ωB97M(2) against ωB97M-V": {"on_each_member's_sign": {"agree": 4, "disagree": 0}, "on_each_pair's_order": {"agree": 6, "disagree": 0}, "mean_difference": 3.75, "mean_absolute_difference_as_percent_of_the_mean_size": 2.4, "mean_absolute_difference_in_changes_between_members_as_percent_of_their_mean_size": 4.8}, "CCSD(T) against ωB97M-V": {"on_each_member's_sign": {"agree": 4, "disagree": 0}, "on_each_pair's_order": {"agree": 6, "disagree": 0}, "mean_difference": 0.6, "mean_absolute_difference_as_percent_of_the_mean_size": 2.3, "mean_absolute_difference_in_changes_between_members_as_percent_of_their_mean_size": 7.1}}}, {"quantity": "the saddle point's enthalpy over the separate reactants at 298 K, in kJ/mol", "methods_and_checks": ["Single points, in Gaussian bases, on PBE0-D3(BJ) structures, with shared vibrational and spin–orbit terms. CCSD(T) is in a triple-zeta basis, with MP2's correction to quadruple zeta. A member may never have been made. The check that follows covers only the members that are marked as within it. A check on 9 measured activation energies (of β-hydride elimination from alkyls of B, Al and Ga, and of the decay of SiH4, Si2H6 and GeH4) missed its marks, as only 5 gave a saddle in PBE0. With ωB97M-V added for such saddles, 9 of the same cases give one, and ωB97M-V is off by a mean of 10 kJ/mol (6.3%), and most on Si2H6, whose saddle lies under its products. Its changes between like molecules are 83% off, and too few are clear for a verdict."], "members": [{"member": "BCl2(NMe2)", "ωB97M-V": 270.0, "PBE0-D3(BJ)": 267.2, "r²SCAN-D4": 262.6, "ωB97M(2)": 275.0, "CCSD(T)": 274.7}, {"member": "AlCl2(NMe2)", "note": "In enthalpy the saddle lies below the separate products, so parting those takes more than this barrier.", "ωB97M-V": 164.9, "PBE0-D3(BJ)": 158.8, "r²SCAN-D4": 148.6, "ωB97M(2)": 168.8, "CCSD(T)": 167.4}, {"member": "GaCl2(NMe2)", "ωB97M-V": 184.0, "PBE0-D3(BJ)": 180.5, "r²SCAN-D4": 170.1, "ωB97M(2)": 187.0, "CCSD(T)": 184.9}, {"member": "InCl2(NMe2)", "ωB97M-V": 162.1, "PBE0-D3(BJ)": 159.9, "r²SCAN-D4": 148.6, "ωB97M(2)": 164.8, "CCSD(T)": 163.9}], "agreement": {"margin": 4.0, "all methods": {"on_each_member's_sign": {"agree": 4, "disagree": 0}, "on_each_pair's_order": {"agree": 5, "disagree": 0, "too_close_to_tell": 1}}, "PBE0-D3(BJ) against ωB97M-V": {"on_each_member's_sign": {"agree": 4, "disagree": 0}, "on_each_pair's_order": {"agree": 5, "disagree": 0, "too_close_to_tell": 1}, "mean_difference": -3.65, "mean_absolute_difference_as_percent_of_the_mean_size": 1.9, "mean_absolute_difference_in_changes_between_members_as_percent_of_their_mean_size": 3.6}, "r²SCAN-D4 against ωB97M-V": {"on_each_member's_sign": {"agree": 4, "disagree": 0}, "on_each_pair's_order": {"agree": 5, "disagree": 0, "too_close_to_tell": 1}, "mean_difference": -12.8, "mean_absolute_difference_as_percent_of_the_mean_size": 6.5, "mean_absolute_difference_in_changes_between_members_as_percent_of_their_mean_size": 7.9}, "ωB97M(2) against ωB97M-V": {"on_each_member's_sign": {"agree": 4, "disagree": 0}, "on_each_pair's_order": {"agree": 5, "disagree": 0, "too_close_to_tell": 1}, "mean_difference": 3.65, "mean_absolute_difference_as_percent_of_the_mean_size": 1.9, "mean_absolute_difference_in_changes_between_members_as_percent_of_their_mean_size": 2.3}, "CCSD(T) against ωB97M-V": {"on_each_member's_sign": {"agree": 4, "disagree": 0}, "on_each_pair's_order": {"agree": 5, "disagree": 0, "too_close_to_tell": 1}, "mean_difference": 2.48, "mean_absolute_difference_as_percent_of_the_mean_size": 1.3, "mean_absolute_difference_in_changes_between_members_as_percent_of_their_mean_size": 3.5}}}]}